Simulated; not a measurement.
{"formula": "Pb2Cu(OH)4Cl2", "space_group": "P4mm", "property": "surface energy and band edges", "of": {"face": "(2 1 1)", "terminations": ["O, with PbO at 0.13 Å beneath it as cut", "Cl, with H at 0.17 Å beneath it as cut"]}, "method": {"name": "r²SCAN+rVV10 on a slab", "program": "dft"}, "notes": ["The slab's two sides differ, so its energy and stress are their means, and any pair of numbers is in the order of the terminations.", "The slab is bare and stoichiometric. A learned potential (PET-OMat) chose its cut.", "The values leave out spin–orbit coupling.", "The remaining notes are on the crystal's structure and ground state.", "r²SCAN binds monovalent Cu in oxides too weakly against divalent Cu and the metal, by about 0.1 eV for each Cu atom in our test against measurement. So it makes Cu₂O unstable against CuO and Cu, though the real one is stable. r²SCAN binds monovalent Cu in halides too weakly against divalent Cu and the metal, by 0.3 to 0.5 eV for each Cu atom in our tests against measurement. So it makes the real CuCl, CuBr and CuI unstable, and halides with less Cu too stable.", "Without a U, the gap in r²SCAN+rVV10 of a compound with moments on an open d shell can be several times too narrow.", "r²SCAN+rVV10 can choose the wrong magnetic order, or give one to a crystal that really has none."], "caution": "Some of these results are doubtful; see the notes after them.", "structure": {"cell": {"a": 5.838, "c": 5.455}, "sites": [["Pb", "2c", 0.5, 0, 0], ["Cu", "1a", 0, 0, 0.3008], ["O", "4d", 0.235, 0.235, 0.2415], ["H", "4d", 0.3, 0.3, 0.3902], ["Cl", "1a", 0, 0, 0.7623], ["Cl", "1b", 0.5, 0.5, 0.6938]], "relaxed_in": "r²SCAN+rVV10", "starting_structure": "a measured one from the Crystallography Open Database", "slab": {"atoms": 208, "thickness_A": 18.8, "surface_cell": {"a": 7.99, "b": 19.79, "gamma": 86.9}}}, "values": {"mean_surface_energy_J_per_m2": null, "ionisation_energy_eV": null, "electron_affinity_eV": null}, "ground_state": {"method": "r²SCAN+rVV10", "program": "dft", "energy_above_hull_meV_per_atom": 5, "magnetic_order": "antiferromagnetic"}, "notes_on_the_results": {"notes": ["As cut, the slab has an electric field inside, from a polar cut or from charge that passes between its sides, and it wasn't relaxed. Another termination of this face needn't have one. Such a field tilts a slab's levels, and makes its energy depend on its thickness. So its figures are unreliable, and none is given as a value.", "The cut breaks 7.6 Pb–Cl (3.19 to 3.36 Å), 5.1 Pb–O (2.45 Å) and 2.5 Cu–O (1.97 Å) bonds per nm², besides 2.5 H–Cl (2.34 Å) and 1.3 Cu–Cl (2.94 Å) contacts, for the two new faces together."], "on_the_method": {"known_error": "None applies, since it gives no value."}}, "run_times": {"this_property": ["The learned potential PET-OMat, first guess at the structure, which DFT may not use (26 atoms): 16 s on 4 vCPUs (AMD EPYC).", "The learned potential PET-OMat, screening and relaxations of candidate slabs, 10 runs: from 9 s (at most 96 atoms) to 4.9 min (at most 200 atoms, 7 faces) on 16 vCPUs, summing to 22 min.", "r²SCAN+rVV10 single point, 28 runs (spin-polarised): from 10 s (26 atoms, 45 k-points) to 7.8 min (208 atoms, 6 k-points, cell with vacuum) on 16 vCPUs, summing to 60 min.", "r²SCAN+rVV10 single point, 2 runs (26 atoms, spin-polarised): 22 s (40 k-points) and 30 s (36 k-points) on 4 vCPUs.", "r²SCAN+rVV10 single point, 4 runs (208 atoms, spin-polarised, cell with vacuum): from 5.6 min (25 k-points) to 29 min (21 k-points) on 32 vCPUs, summing to 57 min.", "r²SCAN+rVV10 relaxation in a fixed cell, 2 runs (4 k-points, spin-polarised, cell with vacuum, 7 steps): 2.7 min (130 atoms) and 5.4 min (208 atoms) on 16 vCPUs (AMD EPYC).", "r²SCAN+rVV10 single point with band energies (208 atoms, 4 k-points, bands at 10 k-points, spin-polarised, cell with vacuum): 6.8 min on 16 vCPUs (AMD EPYC).", "r²SCAN+rVV10 single point with band energies (26 atoms, 3×3×3 k-mesh, bands at 1 k-point, spin-polarised): 19 s on 4 vCPUs (Intel Xeon).", "HSE06 single point with band energies (26 atoms, 3×3×3 k-mesh, bands at 3 k-points, spin-polarised): 52 s on 16 vCPUs (AMD EPYC).", "HSE06 single point (130 atoms, 2 k-points, spin-polarised, cell with vacuum): 6.9 min on 16 vCPUs (AMD EPYC).", "Together these used 59 vCPU-hours.", "These runs were for 10 cuts of its faces together."]}}